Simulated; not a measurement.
{"formula": "TaNb3W4", "space_group": "Pmmm", "property": "relaxed structure and formation energy", "method": {"name": "r²SCAN", "program": "dft", "known_error": "On alloys and other crystals with few anions or none in our tests, it missed measured formation enthalpies by 0.05 eV per atom and volumes by 1.5% on average. Its competing phases and elements may have used any of our builds. Put on one zero, their energies agreed within 0.13 meV per atom in nine of ten, but about one magnetic run in fifty ended in another state."}, "notes": ["A learned potential took the relaxation's first steps, and DFT finished it. No distortion of lower symmetry was looked for, except any that an order of spins or orbitals brings, so the crystal may be unstable against one.", "The values with spin–orbit coupling rest on a further run, with no atom moved. All the others leave it out.", "The hull is built from a list of measured and predicted phases of these elements, in the same method. Most of those were relaxed by a learned potential and then loosely by DFT, which in a few left the potential's cell as it was.", "In our tests the cohesive energies of 22 transition metals missed by 0.4 eV per atom on average, and a compound carries its elements' errors in proportion.", "The states at the Fermi level are averaged over about 0.1 eV.", "A label such as Nb1 counts that element's sites, in the structure's order.", "The formation energy is relative to bcc Ta, bcc Nb and bcc W.", "Our list of phases has no other structure of this formula, so none was compared."], "values": {"formation_energy_eV_per_atom": -0.047, "energy_above_hull_meV_per_atom": 27, "cohesive_energy_eV_per_atom": 7.44, "band_gap_eV": 0.0, "states_at_fermi_level_per_eV_per_atom": 0.69, "unenhanced_sommerfeld_coefficient_mJ_per_K2_per_mol_of_atoms": 1.61, "density_g_per_cm3": 14.76, "volume_Å3_per_atom": 16.81, "magnetic_order": "none", "formation_energy_with_spin_orbit_eV_per_atom": -0.038, "band_gap_with_spin_orbit_eV": 0.0, "states_at_fermi_level_with_spin_orbit_per_eV_per_atom": 0.68, "dimensions_of_bonding": 3, "is_polar": false, "nearest_neighbours_Å": {"Nb–W": 2.79, "Ta–W": 2.8}, "neighbours": {"Ta": "8 W at 2.80 Å, 4 Nb at 3.22 Å and 2 Ta at 3.23 Å", "Nb1": "8 W (4 at 2.79 and 4 at 2.80 Å) and 6 Nb at 3.23 Å", "Nb2": "8 W (2 at 2.79 and 6 at 2.80 Å), 2 Ta at 3.22 Å and 4 Nb at 3.23 Å", "W1": "4 Nb at 2.79 Å, 4 Ta at 2.80 Å and 6 W at 3.23 Å", "W2": "8 Nb at 2.80 Å and 6 W (4 at 3.22 and 2 at 3.23 Å)", "W3": "6 Nb (2 at 2.79 and 4 at 2.80 Å), 2 Ta at 2.80 Å and 6 W (2 at 3.22 and 4 at 3.23 Å)"}, "lowest_mixture_of_other_formulas": [{"formula": "NbW", "space_group": "Fd-3m", "share_of_atoms": 0.5, "formation_energy_eV_per_atom": -0.058, "structure_is_from": "OQMD"}, {"formula": "TaW2", "space_group": "I4/mmm", "share_of_atoms": 0.375, "formation_energy_eV_per_atom": -0.119, "structure_is_from": "OQMD"}, {"formula": "Nb", "share_of_atoms": 0.125}], "energy_above_that_mixture_meV_per_atom": 27}, "structure": {"cell": {"a": 3.232, "b": 4.561, "c": 9.123}, "sites": [["Ta", "1a", 0, 0, 0], ["Nb", "1c", 0, 0, 0.5], ["Nb", "2r", 0, 0.5, 0.2493], ["W", "1f", 0.5, 0.5, 0], ["W", "1h", 0.5, 0.5, 0.5], ["W", "2s", 0.5, 0, 0.2503]], "relaxed_in": "r²SCAN", "before_relaxation": {"source": "a calculated one from the Alexandria database", "space_group": "Pmmm", "cell": {"a": 3.245, "b": 4.583, "c": 9.164}, "sites": [["Ta", "1a", 0, 0, 0], ["Nb", "1c", 0, 0, 0.5], ["Nb", "2r", 0, 0.5, 0.2494], ["W", "1f", 0.5, 0.5, 0], ["W", "1h", 0.5, 0.5, 0.5], ["W", "2s", 0.5, 0, 0.2501]]}}, "notes_on_the_results": {"notes": ["The relaxed crystal is itself among the listed phases, one from Alexandria.", "No lower state came from starting with parallel or opposed spins."]}, "run_times": {"relaxation_and_ground_state": ["The learned potential PET-MAD, first guess at the structure, which DFT may not use (8 atoms): 11 s on 4 vCPUs (Intel Xeon).", "r²SCAN single point, 10 runs (8 atoms): from 8 s (240 k-points, light settings) to 27 s (240 k-points, spin-polarised, light settings) on 4 vCPUs (AMD EPYC), summing to 2.9 min.", "r²SCAN single point, 2 runs (16 atoms, 120 k-points, spin-polarised, light settings): 11 to 12 s each on 16 vCPUs (AMD EPYC).", "r²SCAN relaxation, 2 runs (8 atoms): 9 s (288 k-points, 5 steps) and 14 s (640 k-points, 4 steps) on 16 vCPUs (AMD EPYC).", "r²SCAN single point with band energies (8 atoms, 324 k-points, bands at 269 k-points): 8 s on 16 vCPUs (AMD EPYC).", "r²SCAN single point with density of states (8 atoms, 180 k-points, 1,440-point k-mesh for the density of states): 8 s on 16 vCPUs (AMD EPYC).", "r²SCAN+SOC single point with density of states (8 atoms, 180 k-points, 1,440-point k-mesh for the density of states): 29 s on 16 vCPUs (AMD EPYC).", "Together these used 37 vCPU-minutes."]}}